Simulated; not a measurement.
{"formula": "RaBi2F12", "space_group": "P1", "property": "relaxed structure and formation energy", "method": {"name": "r²SCAN", "program": "dft", "known_error": "On layered and molecular crystals in our tests, it missed measured formation enthalpies by 0.09 eV per atom on average, and without dispersion forces made volumes 4% too large."}, "notes": ["DFT took every step of the relaxation. No distortion of lower symmetry was looked for, except any that an order of spins or orbitals brings, so the crystal may be unstable against one.", "The values with spin–orbit coupling rest on a further run, with no atom moved. All the others leave it out. In our tests on four compounds of Pb, formation energies lay 0.12 eV per atom below measured enthalpies on average without the coupling, and 0.03 below with it.", "The hull is built from a list of measured and predicted phases of these elements, in the same method. Most of those were relaxed by a learned potential and then loosely by DFT, which in a few left the potential's cell as it was.", "Without spin–orbit coupling, which lowers free atoms of Tl, Pb, Bi and Po, the cohesive energy is too high.", "A label such as Bi1 counts that element's sites, in the structure's order.", "The formation energy is relative to bcc Ra, rhombohedral Bi and F₂ molecules.", "Our list of phases has no other structure of this formula, so none was compared.", "Nearly all the compounds of Ra from which the hull is built are copies of like elements' compounds, so a missing competing phase is likelier than usual.", "Radium has no stable isotope, so this crystal is radioactive.", "The gap of a halide in r²SCAN is typically 25 to 35% too narrow, by our tests."], "caution": "Some of these results are doubtful; see the notes after them.", "structure": {"cell": {"a": 5.374, "b": 6.29, "c": 9.32, "alpha": 69.79, "beta": 73.78, "gamma": 59.83}, "sites": [["Ra", "1a", 0, 0, 0], ["Bi", "1a", 0.2754, 0.3112, 0.2568], ["Bi", "1a", 0.354, 0.5298, 0.6461], ["F", "1a", 0.0647, 0.1697, 0.4382], ["F", "1a", 0.1884, 0.6338, 0.2996], ["F", "1a", 0.1904, 0.3516, 0.8487], ["F", "1a", 0.2929, 0.7787, 0.7599], ["F", "1a", 0.407, 0.2628, 0.5553], ["F", "1a", 0.3691, 0.0455, 0.1445], ["F", "1a", 0.4694, 0.4564, 0.0496], ["F", "1a", 0.5545, 0.6791, 0.4592], ["F", "1a", 0.6901, 0.101, 0.2944], ["F", "1a", 0.7316, 0.2943, 0.7376], ["F", "1a", 0.919, 0.5302, 0.1463], ["F", "1a", 0.9492, 0.7476, 0.6018]], "relaxed_in": "r²SCAN", "before_relaxation": {"source": "a guess, made by putting other elements into another crystal's structure, with its cell estimated from like compounds, by learned potentials and a fit to DFT's volumes", "space_group": "P1", "cell": {"a": 5.512, "b": 5.639, "c": 9.172, "alpha": 75.57, "beta": 77.91, "gamma": 61.16}, "sites": [["Ra", "1a", 0, 0, 0], ["Bi", "1a", 0.3108, 0.2882, 0.2597], ["Bi", "1a", 0.3766, 0.5167, 0.6406], ["F", "1a", 0.0956, 0.1181, 0.4052], ["F", "1a", 0.1918, 0.6592, 0.3098], ["F", "1a", 0.2014, 0.3545, 0.837], ["F", "1a", 0.3529, 0.7884, 0.7634], ["F", "1a", 0.3958, 0.2365, 0.5287], ["F", "1a", 0.4276, 0.001, 0.1191], ["F", "1a", 0.4737, 0.466, 0.0589], ["F", "1a", 0.6004, 0.6425, 0.4693], ["F", "1a", 0.7206, 0.0804, 0.2851], ["F", "1a", 0.7323, 0.2437, 0.741], ["F", "1a", 0.9688, 0.4924, 0.1355], ["F", "1a", 0.9781, 0.7567, 0.6073]]}}, "values": {"formation_energy_eV_per_atom": -2.452, "energy_above_hull_meV_per_atom": 0, "cohesive_energy_eV_per_atom": 3.56, "band_gap_eV": 3.23, "gap_is_direct": false, "least_direct_gap_eV": 3.26, "density_g_per_cm3": 5.71, "volume_Å3_per_atom": 16.89, "magnetic_order": "none", "formation_energy_with_spin_orbit_eV_per_atom": -2.381, "band_gap_with_spin_orbit_eV": 3.26, "least_direct_gap_with_spin_orbit_eV": 3.29, "dimensions_of_bonding": 2, "is_polar": true, "nearest_neighbours_Å": {"Bi–F": 1.96, "Ra–F": 2.69}, "neighbours": {"Ra": "10 F at 2.69 to 3.18 Å [1 more F at 3.81 Å]", "Bi1 and Bi2": "6 F at 1.96 to 2.06 Å [BiF₆ octahedron, angles 81 to 104°]", "F1, F5, F8 and F12": "1 Bi at 1.96 to 2.00 Å", "F2, F3, F4, F9, F10 and F11": "1 Bi at 2.00 to 2.05 Å and 1 Ra at 2.69 to 2.99 Å", "F6 and F7": "1 Bi at 2.05 to 2.06 Å and 2 Ra at 2.86 to 3.18 Å"}, "shortest_distances_of_other_pairs_Å": {"Ra–Bi": 3.88}, "lowest_mixture_of_other_formulas": [{"formula": "RaBiF7", "space_group": "P2_1/c", "share_of_atoms": 0.6, "formation_energy_eV_per_atom": -2.709, "structure_is_by_analogy": true}, {"formula": "BiF5", "space_group": "I4/m", "share_of_atoms": 0.4, "formation_energy_eV_per_atom": -1.941, "structure_is_from": "the Materials Project"}], "energy_above_that_mixture_meV_per_atom": -50}, "notes_on_the_results": {"notes": ["The crystal's relaxation moved far from the starting structure.", "Through its 10 F, Ra shares faces with 2 Bi, and corners with 4 Ra and 4 Bi. Through its 6 F, Bi1 shares faces with 2 Ra, and a corner with 1 Ra. Through its 6 F, Bi2 shares corners with 3 Ra.", "The strongest bonds, judged by their lengths, form layers, and the shortest contact between those is F–F at 2.71 Å.", "No moments survive from a start with parallel spins.", "The band gap is indirect, from the zone-boundary point k = (0.5, 0.5, 0) to Γ. The least direct gap lies at Γ. Here k is in the reciprocal axes of the conventional cell."]}, "run_times": {"relaxation_and_ground_state": ["The learned potential PET-MAD, first guess at the structure, which DFT may not use (15 atoms): 18 s on 4 vCPUs (AMD EPYC).", "r²SCAN single point, 2 runs (15 atoms, 48 k-points, spin-polarised): 32 to 34 s each on 16 vCPUs (Intel Xeon).", "r²SCAN single point (15 atoms, 32 k-points): 34 s on 4 vCPUs (Intel Xeon).", "r²SCAN relaxation, unconverged, 2 runs (15 atoms, 30 steps): 6.5 min (48 k-points) and 7.3 min (40 k-points) on 16 vCPUs (Intel Xeon).", "r²SCAN relaxation, 6 runs (15 atoms): from 22 s (48 k-points, 2 steps) to 77 s (168 k-points, 2 steps) on 16 vCPUs (Intel Xeon), summing to 4.9 min.", "r²SCAN single point with band energies (15 atoms, 48 k-points, bands at 145 k-points): 46 s on 16 vCPUs (Intel Xeon).", "r²SCAN single point with band energies (15 atoms, 48 k-points, bands at 14 k-points): 67 s on 4 vCPUs (Intel Xeon).", "r²SCAN+SOC single point with band energies (15 atoms, 32 k-points, bands at 12 k-points): 75 s on 16 vCPUs (Intel Xeon).", "Together these used 5.9 vCPU-hours."]}}